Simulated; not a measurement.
{"formula": "Sc2Fe6Ge3", "space_group": "P-62m", "property": "magnetic ground state among collinear orders", "method": {"name": "r²SCAN", "program": "dft", "known_error": "On metals of V to Ni other than oxides and halides in our tests, it told rightly whether a magnet has a net moment or is an antiferromagnet in 82 of 96, made strong magnets' net moments 14% too large on average, and gave moments to 13 of 22 that have no magnetic order. Its competing phases and elements may have used any of our builds. Put on one zero, their energies agreed within 0.13 meV per atom in nine of ten, but about one magnetic run in fifty ended in another state."}, "notes": ["The moments are spins alone, and a site's is that within a sphere whose radius is about 0.4 of its atom's shortest bond.", "A label such as Fe1 counts that element's sites, in the structure's order.", "r²SCAN puts the magnetic metals Cr, Fe and Co too low in energy beside many of their compounds, so one that has been made can seem unstable, most of all where that element is among its competing phases.", "Plain r²SCAN's moments in the antiferromagnetic metals that we tested were about right where the measured ones are large, but 1 to 2 μB too high where those are about 2 μB or less. Plain r²SCAN also gives moments, small or large, to many metals that have no magnetic order."], "caution": "Some of these results are doubtful; see the notes after them.", "structure": {"cell": {"a": 6.925, "c": 3.96}, "sites": [["Sc", "2c", "1/3", "2/3", 0], ["Fe", "3f", 0.196, 0, 0], ["Fe", "3g", 0.7598, 0, 0.5], ["Ge", "3g", 0.4104, 0, 0.5]], "relaxed_in": "r²SCAN", "starting_structure": "a calculated one from the Alexandria database"}, "values": {"magnetic_order": "antiferromagnetic", "kind_of_order_is_decided_in_this_method": true, "net_moment_μB_per_formula_unit": 0.0, "site_moments_μB": {"Sc": [0.05, -0.05], "Fe1": [2.52, -2.52], "Fe2": [2.66, -2.66], "Ge": [0.09, -0.09, 0.04, -0.04]}, "list_of_orders": [{"order": "the ground state's order (spins opposed in none of the Fe1–Fe1 pairs at 2.34 Å, none of the Fe1–Fe2 pairs at 2.49 Å and 2/3 at 4.40 Å)", "energy_meV_per_magnetic_atom": -25}, {"order": "parallel spins", "energy_meV_per_magnetic_atom": 0}, {"order": "spins opposed in none of the Fe1–Fe1 pairs at 2.34 Å, 1/3 of the Fe1–Fe2 pairs at 2.49 Å and 1/3 at 4.40 Å", "energy_meV_per_magnetic_atom": 81}]}, "ground_state": {"method": "r²SCAN", "program": "dft", "energy_above_hull_meV_per_atom": 120}, "notes_on_the_results": {"notes": ["By their coarse meshes of k-points, the list's energies can be several meV off.", "Spins are parallel out to 3.96 Å, and opposed in 2/3 of the Fe1–Fe2 pairs at 4.38 Å and in none of the Fe1–Fe1 pairs at 4.61 Å. The spins form (100) layers 1.3 to 3.4 Å apart, three up and three down.", "This is the lowest state found from 16 collinear starts. The list's distances and energies, per Fe, are from rougher runs with fewer k-points, on the structure relaxed from parallel spins. With the two compared states relaxed and with the full k-points, this state lies 29 meV per Fe below parallel spins. The list leaves out further states, from +107 up.", "In its magnetic order, a distortion strains the crystal by up to 0.5% and shifts atoms by up to 0.05 Å, which is averaged out in the structure that is given."]}}